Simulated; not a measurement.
{"formula": "NiRhF6", "space_group": "R-3", "property": "magnetic ordering temperature, exchange couplings and magnons", "method": {"name": "r²SCAN+U (U = 2.4 eV on Ni) fit to collinear orders' energies, with a classical Monte Carlo", "program": "The DFT code and UppASD 6.0.2", "known_error": "On oxides and fluorides with a U it was mostly too low, and came within a quarter of the measured ordering temperature for 7 of 9 in our first test but only 1 of 11 in a second, where it gave 0.1 to 2 times the measured one, and it was far too high for a ferromagnetic iodide."}, "notes": ["The couplings are from the energies of collinear orders, with the relaxed crystal held. 18 runs were made, in cells of up to 32 atoms. The k-meshes have 48 to 216 points.", "The Curie–Weiss temperature is much rougher than an ordering temperature, and can have the wrong sign where couplings compete.", "A coupling's neighbours are the number of such pairs that an atom of its first site has, on average.", "With a U the couplings and magnons may still be too strong. Classical spins order too low, which can hide that in the temperature.", "The remaining notes are on the crystal's structure and ground state.", "r²SCAN+U can choose the wrong magnetic order, or give one to a crystal that really has none."], "caution": "The crystal's structure or ground state is in some doubt; see the notes after the results.", "values": {"curie_temperature_K": 55, "mean_field_temperature_K": 72, "curie_weiss_temperature_K": 63, "model_keeps_the_order": true, "magnon_bandwidth_meV": 50, "spin_wave_stiffness_meV_Å2": 67, "exchange_stiffness_pJ_per_m": 0.85, "mean_spins_with_what_they_induce_μB": {"Ni": 2.0, "Rh": 1.0}, "chief_couplings": [{"pair": "Ni–Rh", "distance_Å": 3.63, "neighbours": 6, "J_meV": 2.77}, {"pair": "Ni–Rh", "distance_Å": 6.77, "neighbours": 2, "J_meV": 0.05}, {"pair": "Ni–Ni", "distance_Å": 4.93, "neighbours": 6, "J_meV": 0.04}, {"pair": "Ni–Ni", "distance_Å": 5.34, "neighbours": 6, "J_meV": 0.12}, {"pair": "Ni–Ni", "distance_Å": 7.27, "neighbours": 6, "J_meV": 0.43}, {"pair": "Rh–Rh", "distance_Å": 5.34, "neighbours": 6, "J_meV": 0.07}, {"pair": "Rh–Rh", "distance_Å": 7.27, "neighbours": 6, "J_meV": -0.04}]}, "structure": {"cell": {"a": 4.933, "c": 13.535}, "sites": [["Ni", "3a", 0, 0, 0], ["Rh", "3b", 0, 0, 0.5], ["F", "18f", 0.01, 0.3584, 0.2495]], "relaxed_in": "r²SCAN+U (U = 2.4 eV on Ni)", "starting_structure": "a calculated one from the Materials Project"}, "ground_state": {"method": "r²SCAN+U", "program": "dft", "energy_above_hull_meV_per_atom": 0, "magnetic_order": "ferromagnetic"}, "notes_on_the_results": {"notes": ["They are fitted to E = −Σ J e·e over pairs of unit vectors, so a positive J favours parallel spins. There are 9 couplings, out to 7.3 Å, which take in those of longer bonds. Of the couplings, 2 are too small to tell from none, and taken as none. The fit misses the energies by 0.02 meV per spin, where those energies span 17 meV per spin.", "All of one atom's couplings add up to: Ni +20.3, Rh +16.9 meV.", "In the model this order is stable against every small turn, so no spiral, canting or other order lies lower.", "The magnons are from linear spin-wave theory without anisotropy. Their stiffness is the geometric mean of three principal values that run from 60 to 83 meV Å².", "With the same couplings, quantum spins that all had one S would have mean-field and Curie–Weiss temperatures (S + 1)/S times as large as these classical ones. But the model's moments differ in size, and if the real spins do too, no such factor holds.", "The remaining notes are on the crystal's structure and ground state.", "The crystal has moments on Rh, which has no U, and in our tests on such compounds the gap in r²SCAN+U was typically a third of HSE06's.", "The ground state leaves out spin–orbit coupling, which is strong on Rh, and can change or remove the moments, and with them the order and any gap."]}, "run_times": {"this_property": ["r²SCAN+U single point, 6 runs (spin-polarised): from 40 s to 1.9 min (both of those: 16 atoms, 108 k-points) on 4 vCPUs (Intel Xeon), summing to 7.7 min.", "r²SCAN+U single point, 12 runs (spin-polarised): from 12 s (16 atoms, 96 k-points) to 93 s (32 atoms, 48 k-points) on 16 vCPUs, summing to 7.1 min.", "UppASD, classical Heisenberg Monte Carlo temperature scan with the model's ground state and spin waves (2 spins and 23 couplings per cell, supercells of some thousands of spins): 16 s on 16 vCPUs (Intel Xeon).", "Together these used 2.5 vCPU-hours."]}}